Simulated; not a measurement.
{"formula": "Ca2Au3In4Si2", "space_group": "Cmmm", "property": "orbital make-up of the electronic states", "method": {"name": "r²SCAN, with Löwdin's projections of the states", "program": "our DFT code", "known_error": "In our tests on 61 crystals, our DFT code and VASP agreed within 0.05 eV on a centre and 1 point on a share nine times in ten, but another choice of orbitals often changes a share by 10 to 60% of itself, and typically moves a centre by 0.1 eV, or by 0.3 for an early metal's d and 0.7 for a metal's p."}, "notes": ["Our DFT code projects the states on free atoms' orbitals, made orthogonal by Löwdin's method, and our own script averages over energy, so counts and shares are approximate.", "A shell's centre is the mean energy of the middle 80% of its filled states, over all its element's atoms, and its marks are the means around their 10% and 90% points. Its count includes its share of the bonds, so a formally empty shell has one too.", "Energies are from the Fermi level, and states are counted down to −12 eV, or −17 for In 5s, In 5p and Si 3p. A shell may have gaps between its marks, so its centre is a mean and needn't be a level. Weight in a distant band can pull a mark far out, and the centre too.", "Densities of states are of both spins, and are converged to about 5%, except beside narrow peaks and in dips. Those at the Fermi level are averaged over about 0.1 eV, so beside a steep edge they take in its tail.", "The rest of the states lies in shells that aren't named, such as most elements' outer s, or in no orbital, as between the atoms. Most metals' empty p shells aren't projected on, so their neighbours' counts and shares take in part of that weight.", "The empty d shell of Ca is projected on for the shares, and not for the counts.", "The d shell of Ca is wide enough to take in part of the neighbours' states, so its weight at the Fermi level can be too high.", "These states are calculated without spin–orbit coupling, which would split Au 5d and In 5p."], "values": {"filled_shells": {"Au 5d": {"electrons_per_atom": 9.6, "centre_eV": -5.32, "lower_mark_eV": -6.3, "upper_mark_eV": -4.2}, "In 5s": {"electrons_per_atom": 1.2, "centre_eV": -5.75, "lower_mark_eV": -9.0, "upper_mark_eV": -1.4}, "In 5p": {"electrons_per_atom": 2.2, "centre_eV": -3.47, "lower_mark_eV": -7.7, "upper_mark_eV": -0.5}, "Si 3p": {"electrons_per_atom": 3.4, "centre_eV": -3.27, "lower_mark_eV": -7.2, "upper_mark_eV": -0.7}}, "states_at_the_fermi_level_per_eV_per_atom": 0.35, "mean_states_per_eV_per_atom_in_ranges_from_the_fermi_level": {"−1.5 to 0 eV": 0.39, "−0.3 to 0 eV": 0.33, "0 to 0.3 eV": 0.35, "0 to 1.5 eV": 0.3}, "shares_at_the_fermi_level_percent": {"In 5p": 39, "Si 3p": 18, "Ca 3d": 16, "In 5s": 6, "Au 5d": 5, "the rest": 15}, "states_at_the_fermi_level_per_eV_per_atom_of_its_element": {"Ca 3d": 0.31, "Au 5d": 0.068, "In 5s": 0.06, "In 5p": 0.37, "Si 3p": 0.34}}, "structure": {"cell": {"a": 4.332, "b": 25.831, "c": 4.474}, "sites": [["Ca", "4i", 0, 0.1828, 0], ["Au", "2a", 0, 0, 0], ["Au", "4j", 0, 0.3635, 0.5], ["In", "4i", 0, 0.4306, 0], ["In", "4j", 0, 0.0665, 0.5], ["Si", "4j", 0, 0.2709, 0.5]], "relaxed_in": "r²SCAN", "starting_structure": "a calculated one, made by putting other elements into a structure from the Materials Project or the Crystallography Open Database and relaxing it with the learned potential PET-OMat"}, "ground_state": {"method": "r²SCAN", "program": "our DFT code", "energy_above_hull_meV_per_atom": 39, "magnetic_order": "none"}, "notes_on_the_results": {"notes": ["Within 1.5 eV of the Fermi level the density of states, per eV and atom and averaged over about 0.1 eV, is highest (0.45) at −1.05 eV. Within 1.5 eV of the Fermi level it is lowest (0.24) at +1.00 eV."]}, "run_times": {"this_property": ["Our DFT code, r²SCAN single point with density of states, 2 runs (11 atoms, 8×8×8 k-mesh, 15×15×15 k-mesh for the density of states): 52 s to 1.8 min each on 16 vCPUs.", "Of these, the runs added for the analysis of the shells (methods run: r²SCAN) used 14 vCPU-minutes.", "Of these, the runs added for the analysis of the Fermi level (methods run: r²SCAN) used 29 vCPU-minutes.", "A calculation may also rest on runs that weren't added for it."]}}